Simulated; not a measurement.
{"formula": "LaFeCoP2", "space_group": "I-4m2", "property": "electric field gradients and quadrupole couplings", "method": {"name": "r²SCAN", "program": "dft", "known_error": "In our tests on 74 crystals, 83 quadrupole couplings of various elements lay typically 10% from the measured ones, and within 25% four times in five, though small ones can be far off."}, "notes": ["The gradients are for atoms at rest. Vzz is the tensor's principal value of largest size. A coupling is the size of eQVzz/h, for the isotope's tabulated quadrupole moment Q (Stone, IAEA, INDC(NDS)-0833, 2021).", "The remaining notes are on the crystal's structure and ground state.", "r²SCAN puts the magnetic metals Cr, Fe and Co too low in energy beside many of their compounds, so one that has been made can seem unstable, most of all where that element is among its competing phases."], "caution": "Some of these results are doubtful; see the notes after them.", "values": {"sites": {"La": {"Vzz_1e21_V_per_m2": -4.68, "asymmetry": 0.0, "isotope": "139La", "quadrupole_coupling_size_MHz": 23.3, "highest_NQR_line_MHz": 5.0}, "Fe": {"Vzz_1e21_V_per_m2": -1.81, "asymmetry": 0.0}, "Co": {"Vzz_1e21_V_per_m2": -1.22, "asymmetry": 0.0, "Vzz_axis": "along c", "isotope": "59Co", "quadrupole_coupling_size_MHz": 12.4, "highest_NQR_line_MHz": 2.66}, "P": {"Vzz_1e21_V_per_m2": -0.86, "asymmetry": 0.12}}}, "structure": {"cell": {"a": 3.723, "c": 11.41}, "sites": [["La", "2a", 0, 0, 0], ["Fe", "2c", 0, 0.5, 0.25], ["Co", "2d", 0, 0.5, 0.75], ["P", "4e", 0, 0, 0.3503]], "relaxed_in": "r²SCAN", "starting_structure": "a calculated one from the Alexandria database"}, "ground_state": {"method": "r²SCAN", "program": "dft", "energy_above_hull_meV_per_atom": 36, "magnetic_order": "none"}, "notes_on_the_results": {"notes": ["By Löwdin's projections, Co's d orbitals hold 8.00 electrons, and dxy + dx²−y² − (dxz + dyz)/2 − dz² is −0.15, with z along the axis of Vzz. These counts move charge from anions to cations, so they compare only between sites with like neighbours, and to about 0.03 electron. A positive imbalance makes Vzz more positive, but uneven p orbitals, which aren't counted, often outweigh it.", "At La, Fe and P, a coarser mesh of k-points may change the gradient by up to a quarter, or by 0.04 × 10²¹ V/m² where it is small."]}, "run_times": {"this_property": ["r²SCAN single point with electric field gradients (5 atoms, 6,561 k-points): 17 s on 16 vCPUs (AMD EPYC).", "r²SCAN single point with electric field gradients (5 atoms, 2,304 k-points): 29 s on 4 vCPUs (AMD EPYC).", "r²SCAN single point (5 atoms, 1,125 k-points): 20 s on 4 vCPUs (AMD EPYC).", "Together these used 7.8 vCPU-minutes."]}}